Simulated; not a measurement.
{"material": "amorphous SiO₂/largely crystalline HfO₂ with an oxide layer of 50% Gd and 50% Nb", "family": "dipole layers between amorphous silica and largely crystalline hafnia", "design": {"dopant": "Nb", "codopant": "Gd", "share": 50}, "added_cations_1e14_per_cm2": {"Gd": 3.63, "Nb": 3.63}, "method": "Learned potentials made this structure. NEP89 quenched the two films, and PET-MAD relaxed them, and then, with every mass set to 25 u, melted the middle of the stack at 5000 K, held it at 3200 K for 4.5 ps, cooled it to 1400 K in 9 ps and then to 100 K, and relaxed it. r²SCAN in VASP at 420 eV (PAW, Γ point, dipole correction) then relaxed it for up to 12 steps, towards 0.12 eV/Å. Atoms tagged 0 stayed where the potentials put them, and those tagged 2 moved as one body. A threshold shift is the vacuum step of a blank, which is the same stack with a layer of HfO₂, less this stack's. The learned potential is poor for open 4f shells, so it melted Y in place of Gd, and only the DFT relaxation tells the two apart. There Gd is trivalent, with its 4f electrons held in the core, so their levels are left out of the gap. Our DFT code has no PAW file of Eu, Gd or Yb with 4f in the core, so VASP calculated these cells. The undoped ones are our DFT code's.", "check_against_measurements": "This method missed its check: for six elements, differences between mean shifts were 0.32 V off, where 0.25 was allowed and predicting no change gives 0.44. That supports a large change's direction, and not its size. The other quantities are unchecked. Measured with Gd alone, in other stacks: about −0.35 V from a cap of unknown dose, though +0.11 V without the gate's silicon overlayer (Caraveo-Frescas et al., Applied Physics Letters, 2012). No measured shift was compared for Nb.", "limits": "There is no silicon channel, gate metal or fixed charge, and the layer was put at the interface by hand. The potentials have no explicit long-range electrostatics. PET-MAD's energies favour large dipoles more than r²SCAN's do, so it probably exaggerates differences between layers. The slab's free faces can set its gap. The melt's height is fixed by an assumed volume for each oxide, which the added thickness mostly repeats.", "note": "This is one small glass. Its step scatters from glass to glass by 0.6 to 1.2 V, depending on the layer, so only the mean of many is a prediction. A state's shares are of its weight inside VASP's PAW spheres, and another division would give other shares.", "zero_of_the_shifts": "The blank only adds HfO₂ to HfO₂, which should shift nothing, yet its vacuum step lies 0.26 ± 0.05 V from that of the stack with no layer, for an unknown cause. So the zero of these shifts is unsure by about that much, and those from the blank were mostly more negative than the measured ones. This layer's mean shift is negative from the blank and positive from the stack with no layer, so the calculation doesn't show which way it moves a threshold.", "threshold_shift_of_all_cells_V": {"mean": -0.213, "standard_error": 0.074, "cells": 127, "mean_from_the_stack_with_no_layer": 0.05}, "r2SCAN": {"vacuum_step_hafnia_less_silica_eV": -1.349, "slab_gap_eV": 3.042, "highest_filled_state_shares": {"O": 0.98, "Si": 0.01, "Hf": 0.0, "Gd": 0.0, "Nb": 0.0}, "lowest_empty_state_shares": {"O": 0.15, "Si": 0.0, "Hf": 0.05, "Gd": 0.04, "Nb": 0.76}, "threshold_shift_V": -0.508, "largest_force_left_eV_per_angstrom": 0.337, "dopants": {"Gd": {"effective_coordination_number": 5.53, "oxygen_bond_angstrom": 2.299, "share_of_its_oxygens_on_Si": 0.23, "share_of_its_oxygens_on_Hf": 0.55}, "Nb": {"effective_coordination_number": 4.3, "oxygen_bond_angstrom": 1.913, "share_of_its_oxygens_on_Si": 0.18, "share_of_its_oxygens_on_Hf": 0.47}}, "Si_O_Si_bridges": 45, "oxygens_on_one_Si": 6, "O_O_bonds": 0}, "structure_from_the_learned_potentials": {"cell_angstrom": [10.5, 10.5, 30.0], "elements": "O O Si O Si O O O O O Si Si O O O O O O O Si O O Si O O O O O Si O O O O Si O Si O Si O O Si O O O Si O O O Si O Si Si Si Si Si O O O O O O O O O Si Si Si Si O Si O Si Hf O O O Hf Hf O O O O O O Hf Hf O O O O O O O O O O O O O O O Hf Hf O O Hf Hf O O Hf Hf O O O Hf O O Hf Hf Hf O Hf O O O O O Hf O O Hf Hf O Hf O O O O Hf Hf O O Hf Hf O Gd O O O O O O O Nb O Nb Gd Nb O O O O O O Gd O Gd Nb", "tags": "000100110111100000111011001101010000010101100100101111111100111110000000112212212121222121111221222222112111122221221122112121122211211112121112111111111111111111111111", "positions_angstrom": [[3.497, 2.172, 6.499], [4.709, 10.22, 8.826], [0.591, 2.062, 8.861], [7.396, 2.54, 9.416], [2.102, 1.363, 6.509], [1.678, 7.81, 5.402], [0.954, 2.17, 10.454], [1.794, 1.376, 12.88], [9.574, 1.588, 8.517], [8.731, 0.649, 10.799], [6.92, 3.968, 9.946], [9.248, 5.295, 11.683], [5.698, 3.902, 10.992], [1.025, 2.388, 5.844], [9.637, 4.157, 6.592], [4.038, 8.484, 6.053], [7.383, 0.137, 8.468], [5.687, 0.768, 6.659], [4.737, 8.4, 10.8], [4.691, 3.647, 12.254], [8.362, 6.349, 12.542], [10.448, 8.305, 9.134], [4.601, 1.001, 9.793], [8.263, 4.488, 10.717], [1.365, 6.654, 7.782], [8.922, 6.267, 8.213], [8.02, 7.632, 10.287], [2.302, 8.065, 10.065], [2.509, 8.99, 6.159], [8.77, 9.005, 12.329], [2.26, 10.498, 5.634], [3.218, 0.99, 10.599], [4.19, 7.248, 8.43], [8.236, 1.189, 9.336], [9.948, 6.637, 5.867], [6.011, 10.142, 7.801], [7.526, 5.428, 6.172], [3.825, 7.295, 10.027], [5.747, 3.474, 6.574], [3.834, 7.596, 13.161], [4.978, 2.168, 7.114], [3.398, 7.311, 15.719], [10.196, 6.244, 10.678], [4.911, 2.234, 8.757], [9.001, 5.64, 6.721], [6.425, 7.956, 12.615], [5.216, 6.1, 6.534], [1.629, 1.094, 8.058], [0.982, 0.129, 13.576], [0.963, 3.523, 8.221], [4.929, 8.512, 12.412], [9.365, 7.132, 9.505], [5.768, 0.858, 12.508], [2.252, 1.993, 11.452], [7.85, 7.751, 11.932], [3.404, 6.072, 10.912], [3.16, 3.314, 11.748], [1.388, 9.274, 12.855], [6.573, 4.87, 8.627], [2.074, 9.091, 7.712], [4.816, 4.862, 13.3], [5.8, 0.917, 10.882], [9.867, 0.53, 13.368], [5.177, 2.261, 13.041], [8.68, 0.119, 12.335], [6.244, 4.941, 7.02], [4.938, 7.596, 7.062], [1.471, 7.997, 8.707], [6.199, 8.6, 7.334], [1.042, 6.544, 6.183], [1.518, 5.007, 5.899], [0.704, 3.779, 6.619], [9.551, 7.907, 20.746], [6.331, 4.225, 19.345], [6.361, 6.443, 22.783], [9.861, 3.92, 22.594], [6.526, 2.797, 20.606], [8.111, 5.328, 23.076], [8.107, 9.207, 24.529], [8.206, 10.499, 20.988], [6.361, 3.918, 22.592], [2.812, 1.065, 19.332], [2.861, 6.442, 22.785], [9.802, 9.201, 19.36], [4.61, 5.328, 23.075], [1.109, 0.08, 23.061], [8.114, 6.768, 24.596], [8.12, 5.233, 21.002], [9.86, 1.199, 22.775], [2.121, 2.648, 17.003], [0.891, 5.288, 16.214], [6.947, 2.978, 16.844], [4.679, 5.756, 20.939], [4.608, 9.208, 24.533], [4.611, 6.767, 24.599], [1.192, 5.123, 20.988], [6.358, 9.171, 22.58], [4.609, 3.954, 24.545], [9.861, 6.445, 22.774], [4.609, 1.512, 24.59], [9.861, 9.174, 22.578], [6.362, 7.917, 24.166], [6.522, 6.069, 20.03], [4.575, 10.21, 20.988], [2.861, 9.168, 22.579], [9.666, 0.205, 16.257], [9.875, 4.259, 20.26], [3.908, 4.717, 15.93], [6.194, 8.126, 15.919], [1.11, 5.328, 23.074], [9.861, 7.916, 24.161], [1.111, 3.954, 24.546], [1.11, 1.511, 24.592], [4.056, 0.138, 16.838], [2.861, 7.917, 24.166], [2.86, 1.195, 22.774], [8.824, 5.021, 15.386], [2.24, 0.757, 17.412], [9.861, 2.661, 24.173], [6.36, 2.66, 24.172], [0.022, 7.143, 14.059], [9.935, 0.887, 20.029], [8.109, 3.954, 24.548], [9.507, 3.991, 18.256], [2.859, 3.918, 22.59], [6.155, 9.298, 18.366], [7.036, 6.801, 18.176], [4.609, 0.079, 23.06], [1.106, 6.767, 24.596], [6.36, 1.195, 22.777], [2.478, 4.55, 17.242], [2.758, 2.777, 20.545], [8.11, 1.512, 24.594], [2.728, 9.513, 20.282], [1.024, 0.036, 20.991], [8.627, 2.531, 20.414], [7.51, 7.895, 20.561], [1.109, 9.206, 24.532], [2.808, 6.265, 20.174], [8.11, 0.082, 23.06], [0.65, 2.575, 20.262], [9.374, 8.535, 16.647], [6.421, 9.73, 20.361], [2.86, 2.661, 24.17], [7.705, 10.459, 16.609], [5.998, 1.05, 17.34], [1.026, 0.128, 15.267], [7.299, 0.65, 13.008], [6.393, 1.138, 19.446], [4.883, 10.059, 12.928], [2.354, 6.427, 18.211], [10.184, 4.552, 12.763], [2.127, 9.266, 18.179], [3.706, 5.953, 14.49], [0.012, 0.735, 17.959], [0.012, 5.464, 14.518], [0.512, 7.686, 18.04], [8.634, 3.608, 16.66], [2.053, 5.561, 13.761], [9.44, 2.17, 15.842], [4.013, 7.974, 19.647], [1.466, 7.841, 20.493], [3.021, 4.226, 19.241], [9.913, 6.412, 19.496], [4.129, 8.408, 17.387], [4.61, 2.521, 21.036], [1.736, 7.274, 12.216], [7.431, 8.361, 17.143]]}, "structure_after_r2SCAN": {"cell_angstrom": [10.5, 10.5, 30.0], "elements": "O O Si O Si O O O O O Si Si O O O O O O O Si O O Si O O O O O Si O O O O Si O Si O Si O O Si O O O Si O O O Si O Si Si Si Si Si O O O O O O O O O Si Si Si Si O Si O Si Hf O O O Hf Hf O O O O O O Hf Hf O O O O O O O O O O O O O O O Hf Hf O O Hf Hf O O Hf Hf O O O Hf O O Hf Hf Hf O Hf O O O O O Hf O O Hf Hf O Hf O O O O Hf Hf O O Hf Hf O Gd O O O O O O O Nb O Nb Gd Nb O O O O O O Gd O Gd Nb", "tags": "000100110111100000111011001101010000010101100100101111111100111110000000112212212121222121111221222222112111122221221122112121122211211112121112111111111111111111111111", "positions_angstrom": [[3.497, 2.172, 6.499], [4.709, 10.22, 8.826], [0.591, 2.062, 8.861], [7.393, 2.53, 9.399], [2.102, 1.363, 6.509], [1.678, 7.81, 5.402], [0.96, 2.183, 10.444], [1.786, 1.469, 12.857], [9.574, 1.588, 8.517], [8.748, 0.65, 10.801], [6.932, 3.96, 9.921], [9.273, 5.261, 11.634], [5.718, 3.88, 10.954], [1.025, 2.388, 5.844], [9.637, 4.157, 6.592], [4.038, 8.484, 6.053], [7.383, 0.137, 8.468], [5.687, 0.768, 6.659], [4.746, 8.43, 10.773], [4.716, 3.657, 12.206], [8.402, 6.326, 12.498], [10.448, 8.305, 9.134], [4.608, 1.001, 9.789], [8.277, 4.471, 10.678], [1.365, 6.654, 7.782], [8.922, 6.267, 8.213], [8.046, 7.643, 10.273], [2.318, 8.049, 10.049], [2.509, 8.99, 6.159], [8.779, 9.003, 12.336], [2.26, 10.498, 5.634], [3.232, 1.007, 10.606], [4.19, 7.248, 8.43], [8.236, 1.189, 9.336], [9.948, 6.637, 5.867], [6.011, 10.142, 7.801], [7.526, 5.428, 6.172], [3.849, 7.3, 10.015], [5.747, 3.474, 6.574], [3.873, 7.601, 13.111], [4.978, 2.168, 7.114], [3.179, 7.326, 15.542], [10.215, 6.22, 10.637], [4.911, 2.234, 8.757], [9.001, 5.64, 6.721], [6.45, 7.931, 12.563], [5.216, 6.1, 6.534], [1.629, 1.094, 8.058], [1.047, 0.176, 13.511], [0.963, 3.523, 8.221], [4.967, 8.518, 12.382], [9.38, 7.125, 9.492], [5.792, 0.863, 12.487], [2.267, 2.04, 11.42], [7.883, 7.738, 11.915], [3.476, 6.06, 10.894], [3.188, 3.347, 11.7], [1.47, 9.354, 12.761], [6.573, 4.87, 8.627], [2.074, 9.091, 7.712], [4.9, 4.863, 13.236], [5.822, 0.895, 10.863], [9.887, 0.491, 13.394], [5.179, 2.262, 12.993], [8.693, 0.114, 12.332], [6.244, 4.941, 7.02], [4.938, 7.596, 7.062], [1.471, 7.997, 8.707], [6.199, 8.6, 7.334], [1.042, 6.544, 6.183], [1.518, 5.007, 5.899], [0.704, 3.779, 6.619], [9.652, 7.97, 20.37], [6.429, 4.262, 19.011], [6.442, 6.482, 22.41], [9.942, 3.96, 22.22], [6.614, 2.846, 20.285], [8.192, 5.367, 22.702], [8.187, 9.246, 24.156], [8.304, 10.504, 20.632], [6.442, 3.958, 22.218], [2.889, 1.076, 19.009], [2.941, 6.482, 22.411], [9.873, 9.216, 18.966], [4.691, 5.368, 22.702], [1.19, 0.12, 22.688], [8.195, 6.807, 24.222], [8.192, 5.262, 20.654], [9.941, 1.239, 22.402], [2.151, 2.67, 16.73], [0.865, 5.381, 16.15], [6.816, 3.019, 16.53], [4.769, 5.793, 20.599], [4.689, 9.247, 24.16], [4.691, 6.807, 24.225], [1.227, 5.2, 20.656], [6.438, 9.21, 22.206], [4.69, 3.993, 24.171], [9.942, 6.485, 22.4], [4.689, 1.552, 24.216], [9.942, 9.213, 22.204], [6.442, 7.957, 23.792], [6.604, 6.106, 19.684], [4.654, 10.247, 20.636], [2.941, 9.208, 22.206], [9.632, 0.286, 15.967], [9.944, 4.298, 19.956], [4.026, 4.781, 15.907], [6.149, 8.143, 15.553], [1.19, 5.368, 22.701], [9.942, 7.955, 23.787], [1.192, 3.994, 24.173], [1.191, 1.551, 24.219], [4.009, 0.12, 16.492], [2.941, 7.956, 23.793], [2.94, 1.234, 22.4], [8.764, 5.207, 15.227], [2.221, 0.764, 17.102], [9.941, 2.701, 23.8], [6.441, 2.7, 23.798], [0.1, 7.188, 13.881], [9.997, 0.953, 19.706], [8.19, 3.993, 24.174], [9.451, 4.003, 17.995], [2.939, 3.958, 22.217], [6.183, 9.322, 18.056], [7.055, 6.82, 17.815], [4.689, 0.118, 22.686], [1.186, 6.806, 24.222], [6.441, 1.235, 22.404], [2.497, 4.548, 17.091], [2.847, 2.725, 20.239], [8.191, 1.551, 24.22], [2.78, 9.55, 19.961], [1.088, 0.088, 20.642], [8.696, 2.553, 20.125], [7.589, 7.917, 20.192], [1.19, 9.246, 24.158], [2.868, 6.315, 19.922], [8.191, 0.121, 22.687], [0.719, 2.628, 19.926], [9.384, 8.622, 16.232], [6.503, 9.753, 20.029], [2.941, 2.7, 23.796], [7.697, 10.514, 16.338], [5.916, 1.074, 17.075], [1.119, 0.172, 15.178], [7.325, 0.678, 13.0], [6.494, 1.168, 19.157], [4.932, 10.056, 12.926], [2.445, 6.448, 17.984], [10.192, 4.482, 12.696], [2.14, 9.302, 17.904], [3.724, 5.936, 14.402], [0.006, 0.816, 17.657], [0.02, 5.494, 14.415], [0.56, 7.662, 17.614], [8.511, 3.695, 16.411], [2.074, 5.455, 13.666], [9.366, 2.255, 15.593], [4.047, 8.013, 19.386], [1.509, 7.888, 20.207], [3.072, 4.236, 19.011], [9.979, 6.446, 19.147], [4.132, 8.404, 17.137], [4.703, 2.545, 20.703], [1.749, 7.3, 12.186], [7.444, 8.396, 16.765]]}, "run_times": ["melt and quench of 2 cells with the learned potential PET-MAD, 64 runs (168 atoms): 2,176 to 6,065 s each on 4 vCPUs (AMD EPYC, Intel Xeon).", "r²SCAN relaxation in VASP, 128 runs (168 atoms): 936 to 8,833 s each on 16 vCPUs (AMD EPYC, Intel Xeon).", "HSE06 single point in VASP, 4 runs (168 atoms): 1,689 to 2,091 s each on 16 vCPUs (AMD EPYC)."]}